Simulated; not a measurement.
{"material": "amorphous SiO₂/largely crystalline HfO₂ with an oxide layer of 75% Eu and 25% Rb", "family": "dipole layers between amorphous silica and largely crystalline hafnia", "design": {"dopant": "Rb", "codopant": "Eu", "share": 75}, "added_cations_1e14_per_cm2": {"Eu": 5.44, "Rb": 1.81}, "method": "Learned potentials made this structure. NEP89 quenched the two films, and PET-MAD relaxed them, and then, with every mass set to 25 u, melted the middle of the stack at 5000 K, held it at 3200 K for 4.5 ps, cooled it to 1400 K in 9 ps and then to 100 K, and relaxed it. r²SCAN in VASP at 420 eV (PAW, Γ point, dipole correction) then relaxed it for up to 12 steps, towards 0.12 eV/Å. Atoms tagged 0 stayed where the potentials put them, and those tagged 2 moved as one body. A threshold shift is the vacuum step of a blank, which is the same stack with a layer of HfO₂, less this stack's. The learned potential is poor for open 4f shells, so it melted Y in place of Eu, and only the DFT relaxation tells the two apart. There Eu is trivalent, with its 4f electrons held in the core, so their levels are left out of the gap. Our DFT code has no PAW file of Eu, Gd or Yb with 4f in the core, so VASP calculated these cells. The undoped ones are our DFT code's.", "check_against_measurements": "This method missed its check: for six elements, differences between mean shifts were 0.32 V off, where 0.25 was allowed and predicting no change gives 0.44. That supports a large change's direction, and not its size. The other quantities are unchecked. No measured shift was compared for Eu. No measured shift was compared for Rb.", "limits": "There is no silicon channel, gate metal or fixed charge, and the layer was put at the interface by hand. The potentials have no explicit long-range electrostatics. PET-MAD's energies favour large dipoles more than r²SCAN's do, so it probably exaggerates differences between layers. The slab's free faces can set its gap. The melt's height is fixed by an assumed volume for each oxide, which the added thickness mostly repeats.", "note": "This is one small glass. Its step scatters from glass to glass by 0.6 to 1.2 V, depending on the layer, so only the mean of many is a prediction. A state's shares are of its weight inside VASP's PAW spheres, and another division would give other shares.", "zero_of_the_shifts": "The blank only adds HfO₂ to HfO₂, which should shift nothing, yet its vacuum step lies 0.26 ± 0.05 V from that of the stack with no layer, for an unknown cause. So the zero of these shifts is unsure by about that much, and those from the blank were mostly more negative than the measured ones.", "threshold_shift_of_all_cells_V": {"mean": -0.809, "standard_error": 0.083, "cells": 127, "mean_from_the_stack_with_no_layer": -0.547}, "r2SCAN": {"vacuum_step_hafnia_less_silica_eV": -0.348, "slab_gap_eV": 3.679, "highest_filled_state_shares": {"Si": 0.0, "O": 0.9, "Hf": 0.07, "Rb": 0.0, "Eu": 0.03}, "lowest_empty_state_shares": {"Si": 0.08, "O": 0.28, "Hf": 0.15, "Rb": 0.05, "Eu": 0.44}, "threshold_shift_V": -1.16, "largest_force_left_eV_per_angstrom": 0.085, "dopants": {"Eu": {"effective_coordination_number": 4.94, "oxygen_bond_angstrom": 2.282, "share_of_its_oxygens_on_Si": 0.48, "share_of_its_oxygens_on_Hf": 0.61}, "Rb": {"effective_coordination_number": 6.7, "oxygen_bond_angstrom": 2.997, "share_of_its_oxygens_on_Si": 0.67, "share_of_its_oxygens_on_Hf": 0.53}}, "Si_O_Si_bridges": 43, "oxygens_on_one_Si": 10, "O_O_bonds": 0}, "structure_from_the_learned_potentials": {"cell_angstrom": [10.5, 10.5, 30.0], "elements": "Si O O O O O O Si O Si O O Si O Si Si O O O O O O O Si O Si Si Si O Si O O Si O Si O O O Si Si O O O O O O Si Si O O O O O O Si Si O O O O O Si Si O O O O Si O Si O Si O Hf Hf O Hf Hf Hf O O Hf Hf O O Hf Hf O Hf O O O O O O O Hf O Hf Hf O O O Hf O O O O O O Hf O O Hf O O O Hf O O O Hf O O O Hf O Hf O O O O O O O Hf Hf O Hf Hf O O O O Rb Eu Eu O O Eu O O O O Eu Eu O O O Eu O Rb", "tags": "000101010101000101100110101010011100000101101001111000110010110010111110122221212221221211212122211112212211221111111222222112211121212112212111111111111111111111", "positions_angstrom": [[4.192, 7.309, 6.569], [10.113, 2.678, 7.245], [5.676, 0.878, 5.447], [1.4, 7.281, 13.553], [7.445, 2.252, 6.953], [1.197, 10.378, 12.815], [2.158, 2.069, 6.724], [5.397, 9.654, 14.246], [2.629, 6.923, 6.342], [3.93, 2.926, 12.498], [1.363, 6.406, 8.67], [2.209, 5.836, 11.196], [7.486, 5.762, 8.904], [6.693, 7.176, 8.791], [5.198, 10.013, 6.266], [8.382, 0.34, 10.16], [8.448, 8.192, 6.703], [5.46, 2.368, 12.463], [5.623, 9.205, 15.771], [10.499, 6.681, 6.302], [5.989, 3.708, 5.58], [4.199, 4.549, 12.413], [1.664, 8.28, 10.482], [3.377, 1.341, 7.52], [10.344, 2.054, 13.074], [1.363, 6.176, 7.042], [9.607, 10.206, 15.985], [5.959, 2.256, 6.33], [7.152, 0.758, 11.229], [1.162, 3.162, 7.406], [6.44, 9.789, 7.288], [7.424, 7.109, 11.737], [1.156, 6.812, 10.224], [9.528, 0.063, 11.269], [8.837, 1.728, 7.55], [5.156, 6.067, 6.21], [8.263, 9.516, 9.106], [6.666, 4.734, 7.95], [5.213, 7.354, 9.408], [8.65, 6.016, 11.418], [4.788, 8.552, 5.663], [7.853, 2.367, 13.47], [4.66, 5.967, 10.089], [4.737, 2.256, 7.43], [6.387, 0.407, 13.889], [1.644, 3.34, 8.961], [6.424, 5.077, 6.356], [9.303, 2.353, 14.273], [0.518, 9.929, 16.694], [9.298, 1.23, 15.457], [8.938, 5.244, 12.758], [8.926, 6.031, 8.22], [8.643, 1.626, 9.158], [3.774, 10.405, 6.936], [6.748, 1.425, 12.68], [5.963, 7.761, 12.024], [4.245, 7.67, 8.167], [7.83, 5.786, 5.855], [5.427, 8.452, 10.627], [1.404, 4.589, 6.719], [10.125, 6.511, 10.834], [0.254, 0.848, 12.018], [8.938, 6.659, 6.71], [8.978, 0.225, 6.938], [9.59, 9.166, 14.721], [2.813, 1.052, 9.017], [7.836, 5.12, 10.325], [2.16, 2.176, 9.982], [0.895, 1.635, 10.766], [3.824, 5.784, 11.476], [4.525, 6.983, 12.404], [8.029, 9.513, 7.496], [7.378, 7.156, 17.16], [9.482, 1.545, 24.126], [4.234, 9.378, 23.025], [0.736, 7.939, 24.549], [5.983, 1.543, 24.126], [2.776, 6.048, 20.511], [9.482, 6.794, 24.125], [0.536, 4.254, 20.929], [2.484, 8.262, 22.732], [7.732, 9.381, 23.028], [2.484, 6.791, 24.122], [5.252, 5.235, 18.654], [0.73, 5.498, 24.492], [0.733, 4.128, 23.023], [9.411, 5.586, 20.411], [7.728, 5.501, 24.498], [0.892, 3.213, 19.216], [0.87, 9.542, 20.851], [7.734, 2.693, 24.552], [0.57, 6.889, 17.487], [5.984, 3.014, 22.737], [3.11, 2.639, 13.824], [7.735, 7.942, 24.553], [4.233, 7.939, 24.551], [7.732, 4.131, 23.026], [4.505, 6.97, 20.854], [10.406, 5.014, 16.682], [6.083, 0.276, 20.308], [9.561, 8.999, 19.07], [2.484, 3.011, 22.731], [4.231, 2.69, 24.551], [4.274, 3.432, 19.004], [7.728, 0.252, 24.501], [9.471, 0.292, 22.541], [3.106, 7.991, 16.332], [7.727, 4.511, 20.916], [0.736, 2.69, 24.55], [2.479, 0.287, 22.54], [2.389, 0.386, 20.376], [9.65, 6.398, 15.275], [4.197, 10.108, 20.865], [4.055, 9.429, 17.345], [3.949, 3.645, 16.96], [5.441, 1.92, 19.401], [2.692, 2.178, 19.463], [0.734, 9.378, 23.024], [9.482, 8.266, 22.737], [5.979, 0.291, 22.541], [0.73, 0.249, 24.493], [4.233, 4.129, 23.024], [2.48, 5.537, 22.539], [7.636, 9.472, 20.934], [7.92, 0.964, 19.477], [5.984, 6.791, 24.125], [5.977, 5.54, 22.539], [7.646, 8.47, 18.544], [9.812, 4.649, 18.641], [0.705, 6.827, 20.373], [4.234, 0.248, 24.496], [5.824, 9.475, 18.643], [5.984, 8.264, 22.737], [2.429, 4.705, 18.976], [9.471, 5.541, 22.54], [6.026, 5.803, 20.419], [9.392, 0.076, 20.375], [9.483, 3.015, 22.737], [2.484, 1.542, 24.124], [1.02, 8.248, 18.97], [4.233, 5.497, 24.495], [0.863, 3.149, 17.182], [0.343, 1.446, 19.999], [2.86, 7.29, 18.902], [6.724, 1.526, 16.913], [0.417, 5.391, 13.625], [7.867, 7.983, 15.308], [1.625, 5.24, 15.642], [2.457, 9.8, 18.701], [3.197, 5.897, 17.217], [8.284, 9.671, 16.811], [4.002, 9.743, 13.543], [4.257, 4.359, 20.892], [9.658, 3.757, 14.994], [0.95, 7.996, 15.546], [2.441, 8.765, 12.423], [3.256, 2.638, 11.058], [3.753, 0.642, 16.574], [7.767, 6.873, 19.882], [2.6, 2.335, 15.946], [6.314, 8.454, 13.448], [6.54, 4.68, 14.303]]}, "structure_after_r2SCAN": {"cell_angstrom": [10.5, 10.5, 30.0], "elements": "Si O O O O O O Si O Si O O Si O Si Si O O O O O O O Si O Si Si Si O Si O O Si O Si O O O Si Si O O O O O O Si Si O O O O O O Si Si O O O O O Si Si O O O O Si O Si O Si O Hf Hf O Hf Hf Hf O O Hf Hf O O Hf Hf O Hf O O O O O O O Hf O Hf Hf O O O Hf O O O O O O Hf O O Hf O O O Hf O O O Hf O O O Hf O Hf O O O O O O O Hf Hf O Hf Hf O O O O Rb Eu Eu O O Eu O O O O Eu Eu O O O Eu O Rb", "tags": "000101010101000101100110101010011100000101101001111000110010110010111110122221212221221211212122211112212211221111111222222112211121212112212111111111111111111111", "positions_angstrom": [[4.192, 7.309, 6.569], [10.113, 2.678, 7.245], [5.676, 0.878, 5.447], [1.532, 7.397, 13.454], [7.445, 2.252, 6.953], [1.241, 10.469, 12.795], [2.158, 2.069, 6.724], [5.477, 9.717, 14.22], [2.629, 6.923, 6.342], [3.892, 2.908, 12.484], [1.363, 6.406, 8.67], [2.262, 5.955, 11.174], [7.486, 5.762, 8.904], [6.693, 7.176, 8.791], [5.198, 10.013, 6.266], [8.37, 0.342, 10.162], [8.448, 8.192, 6.703], [5.416, 2.365, 12.388], [5.722, 9.184, 15.708], [10.499, 6.681, 6.302], [5.989, 3.708, 5.58], [4.127, 4.544, 12.43], [1.548, 8.367, 10.376], [3.377, 1.341, 7.52], [10.34, 2.146, 13.012], [1.363, 6.176, 7.042], [9.658, 10.377, 15.73], [5.959, 2.256, 6.33], [7.105, 0.736, 11.179], [1.162, 3.162, 7.406], [6.44, 9.789, 7.288], [7.458, 7.257, 11.559], [1.15, 6.858, 10.204], [9.5, 0.094, 11.295], [8.837, 1.728, 7.55], [5.156, 6.067, 6.21], [8.263, 9.516, 9.106], [6.666, 4.734, 7.95], [5.213, 7.354, 9.408], [8.631, 6.086, 11.41], [4.788, 8.552, 5.663], [7.835, 2.505, 13.252], [4.698, 5.956, 10.091], [4.737, 2.256, 7.43], [6.448, 0.497, 13.873], [1.644, 3.34, 8.961], [6.424, 5.077, 6.356], [9.229, 2.491, 14.14], [0.697, 10.429, 16.217], [9.092, 1.339, 15.266], [8.821, 5.443, 12.828], [8.926, 6.031, 8.22], [8.643, 1.626, 9.158], [3.774, 10.405, 6.936], [6.734, 1.47, 12.607], [5.999, 7.832, 11.961], [4.245, 7.67, 8.167], [7.83, 5.786, 5.855], [5.336, 8.491, 10.594], [1.404, 4.589, 6.719], [10.166, 6.454, 10.864], [0.239, 0.893, 12.01], [8.938, 6.659, 6.71], [8.978, 0.225, 6.938], [9.665, 9.301, 14.496], [2.813, 1.052, 9.017], [7.839, 5.138, 10.335], [2.142, 2.174, 9.973], [0.861, 1.63, 10.716], [3.865, 5.8, 11.488], [4.642, 6.957, 12.407], [8.029, 9.513, 7.496], [7.521, 7.149, 17.003], [9.523, 1.512, 23.961], [4.275, 9.346, 22.86], [0.776, 7.907, 24.384], [6.024, 1.51, 23.961], [2.891, 5.968, 20.378], [9.523, 6.762, 23.96], [0.52, 4.169, 20.775], [2.525, 8.229, 22.567], [7.773, 9.348, 22.863], [2.524, 6.758, 23.957], [5.296, 5.125, 18.496], [0.771, 5.466, 24.326], [0.774, 4.095, 22.858], [9.44, 5.54, 20.276], [7.769, 5.468, 24.333], [0.909, 3.181, 19.071], [0.911, 9.499, 20.72], [7.775, 2.661, 24.387], [0.682, 6.897, 17.372], [6.024, 2.981, 22.572], [3.076, 2.555, 13.783], [7.775, 7.91, 24.387], [4.273, 7.907, 24.386], [7.773, 4.098, 22.861], [4.604, 6.909, 20.671], [10.438, 5.054, 16.555], [6.126, 0.188, 20.174], [9.684, 8.948, 18.902], [2.524, 2.978, 22.566], [4.272, 2.658, 24.385], [4.292, 3.329, 18.86], [7.769, 0.219, 24.336], [9.512, 0.259, 22.376], [3.251, 7.93, 16.2], [7.778, 4.465, 20.756], [0.776, 2.657, 24.385], [2.52, 0.254, 22.375], [2.421, 0.328, 20.217], [9.822, 6.52, 15.156], [4.225, 10.032, 20.686], [4.157, 9.285, 17.321], [3.91, 3.437, 16.864], [5.469, 1.844, 19.326], [2.697, 2.112, 19.326], [0.775, 9.345, 22.859], [9.523, 8.233, 22.572], [6.019, 0.258, 22.375], [0.771, 0.216, 24.328], [4.274, 4.096, 22.858], [2.521, 5.504, 22.374], [7.708, 9.422, 20.789], [7.955, 0.82, 19.265], [6.024, 6.759, 23.96], [6.018, 5.507, 22.374], [7.769, 8.452, 18.381], [9.839, 4.672, 18.496], [0.792, 6.728, 20.302], [4.274, 0.216, 24.331], [5.915, 9.367, 18.539], [6.025, 8.232, 22.572], [2.465, 4.627, 18.876], [9.512, 5.508, 22.374], [6.099, 5.729, 20.246], [9.449, 0.019, 20.211], [9.524, 2.983, 22.572], [2.524, 1.509, 23.958], [1.101, 8.133, 18.958], [4.274, 5.465, 24.33], [0.839, 3.184, 17.052], [0.365, 1.389, 19.809], [2.943, 7.228, 18.78], [6.706, 1.478, 16.822], [0.497, 5.476, 13.483], [8.02, 7.968, 15.09], [1.632, 5.211, 15.466], [2.444, 9.714, 18.554], [3.229, 5.768, 17.044], [8.492, 9.668, 16.667], [4.083, 9.837, 13.514], [4.306, 4.312, 20.736], [9.567, 3.867, 14.908], [1.086, 8.169, 15.454], [2.542, 8.887, 12.264], [3.222, 2.662, 11.035], [3.887, 0.498, 16.583], [7.826, 6.83, 19.713], [2.463, 1.993, 15.883], [6.377, 8.568, 13.335], [6.432, 4.664, 14.334]]}, "run_times": ["melt and quench of 2 cells with the learned potential PET-MAD, 64 runs (162 atoms): 2,958 to 5,435 s each on 4 vCPUs (AMD EPYC, Intel Xeon).", "r²SCAN relaxation in VASP, 127 runs (162 atoms): 1,085 to 6,194 s each on 16 vCPUs (AMD EPYC, Intel Xeon).", "HSE06 single point in VASP, 4 runs (162 atoms): 1,265 to 1,934 s each on 16 vCPUs (AMD EPYC, Intel Xeon)."]}